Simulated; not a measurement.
{"formula": "Ca3Sc2Si3O12", "space_group": "Ia-3d", "property": "refractive index and optical absorption", "method": {"name": "r²SCAN by independent particles, moved to HSE06's gap, without excitons, local fields, phonons or spin–orbit coupling", "program": "dft", "known_error": "In our tests on 54 crystals with direct gaps over 1.2 eV, it missed the refractive index measured below the gap by 3% on average, while Abbe numbers were about a quarter too high, and absorption near the edge was often only half the measured."}, "notes": ["The onsets share the error of HSE06's gap. In our tests on 19 crystals other than halides to which it gave over 6 eV, HSE06 missed the measured gap, mostly an edge of absorption, by 0.65 eV on average, and was usually too narrow.", "The remaining notes are on the crystal's structure and ground state.", "The gap in r²SCAN is typically 20 to 30% too narrow, by our tests."], "structure": {"cell": {"a": 12.242}, "sites": [["Ca", "24c", 0.125, 0, 0.25], ["Sc", "16a", 0, 0, 0], ["Si", "24d", 0.375, 0, 0.25], ["O", "96h", 0.0402, 0.0504, 0.6586]], "relaxed_in": "r²SCAN", "starting_structure": "a measured one from the Crystallography Open Database"}, "values": {"refractive_index_at_long_wavelengths": 1.77, "electronic_permittivity": 3.13, "refractive_index_at_589_nm": 1.79, "abbe_number": 58, "onset_of_direct_absorption_at_1_per_μm_eV": 6.71, "onset_above_band_gap_eV": 0.67, "onset_of_direct_absorption_at_10_per_μm_eV": 7.27, "direct_absorption_at_589_nm_per_μm": 0, "efficiency_of_an_ideal_solar_cell_0.5_μm_thick_by_direct_absorption_percent": 0.0}, "ground_state": {"method": "r²SCAN", "program": "dft", "energy_above_hull_meV_per_atom": 0, "magnetic_order": "none"}, "notes_on_the_results": {"notes": ["Every transition is moved up by 1.27 eV, which makes the least direct gap 6.04 eV, as in HSE06. That is also its band gap.", "The transition across r²SCAN's least direct gap, at Γ, is forbidden or nearly so: its Kane energy 2|p|²/m is under 0.01 eV. The first transition at that point whose mean Kane energy is 1 eV or more lies 0.66 eV higher.", "Direct absorption that is under 1 per μm, but can still matter in a thick piece, begins at the least direct gap of 6.04 eV.", "Up to 13 eV, the mean ε₂, smoothed, has peaks of 3.3 at 7.7 eV, 2.3 at 8.2 eV, 5.1 at 9.8 eV and 5.5 at 11.3 eV."]}, "run_times": {"this_property": ["HSE06 single point with band energies (80 atoms, 2×2×2 k-mesh, bands at 1 k-point): 50 s on 32 vCPUs (AMD EPYC).", "r²SCAN single point with independent-particle optics, 2 runs (80 atoms, 3×3×3 k-mesh): 39 s (1 k-point for the optics, 237 empty bands) and 10 min (310 empty bands) on 16 vCPUs (AMD EPYC).", "Together these used 3.4 vCPU-hours."]}}